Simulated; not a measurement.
{"formula": "Rb2CoAuO4", "space_group": "Amm2", "property": "magnetocrystalline anisotropy and orbital moments", "method": {"name": "r²SCAN with spin–orbit coupling, in the projected form, by second variation", "program": "dft", "known_error": "Our tests hardly cover such a crystal, and so don't give its error. r²SCAN has no unique form for spins that can tilt. On 60 random magnets with small cells, in the DFT code but with older PAW data and coarser k-meshes, the spin–orbit part in its multicollinear form, which we trust less, differed from the projected form's by a median of 21%, and had the other sign for 6. In the projected form, second variation came within 10% of self-consistent runs for 56 of the 58 of those that had both."}, "notes": ["With so heavy an element, second variation can be a third off a self-consistent result.", "The anisotropy is for 0 K, and includes the dipolar energy. We haven't tested the orbital moments against measurements.", "An element's sites are numbered as they come in the structure.", "The remaining notes are on the crystal's structure and ground state.", "In our tests on oxides, the gap in r²SCAN with a U missed measured ones by 0.5 eV on average, and was about as often too wide as too narrow.", "r²SCAN+U can choose the wrong magnetic order, or give one to a crystal that really has none."], "caution": "Some of these results are doubtful; see the notes after them.", "values": {"anisotropy_constant_MJ_per_m3": 0.0093, "anisotropy_energy_meV_per_magnetic_atom": 0.0096, "hard_axis": "b", "direction_is_clear_of_the_known_error": false, "orbital_moments_μB": {"spins along a": {"Co": 0.078, "O1": 0.004, "O2": 0.004}, "spins along c": {"Co": 0.082, "O1": 0.003, "O2": 0.002}}}, "structure": {"cell": {"a": 5.769, "b": 4.718, "c": 12.159}, "sites": [["Rb", "2a", 0, 0, 0], ["Rb", "2b", 0.5, 0, 0.3963], ["Co", "2a", 0, 0, 0.6992], ["Au", "2b", 0.5, 0, 0.6947], ["O", "4c", 0.2264, 0, 0.5934], ["O", "4c", 0.2352, 0, 0.8008]], "relaxed_in": "r²SCAN+U (U = 2.3 eV on Co)", "starting_structure": "a calculated one from the Open Quantum Materials Database"}, "ground_state": {"method": "r²SCAN+U", "program": "dft", "energy_above_hull_meV_per_atom": 0, "magnetic_order": "antiferromagnetic"}, "notes_on_the_results": {"notes": ["In the calculated order, spins are opposed in all of the Co–Co pairs at 4.72 Å and in all at 5.77 Å. The real crystal's pattern can be another.", "These values may be far off, even in sign, since it is an insulator whose Co has 4 of one spin's d orbitals, and 2 of the other's, over 80% full.", "Spin–orbit coupling is added to the collinear state by second variation. In r²SCAN the spin moments within atomic spheres are Co ±1.57, O1 ±0.07, O2 ±0.07 μB. This calculation leaves out the U, so its moments and gap differ from the ground state's. Without spin–orbit coupling, and on a rough k-mesh, the gap is about 1.6 eV.", "The easiest direction comes out as a. Spins along c cost 0.010 meV per magnetic atom more, and along b, the hardest, 0.771. The barrier between the first two is K = 0.009 MJ/m³. K is less than semilocal functionals usually miss by in an insulator, so which direction is easier isn't settled. The order has less symmetry than the crystal, and this is for the domain whose spins are reversed by the shortest step along [0 1 −1] and kept by that along [011].", "In meV per magnetic atom, the energy along c less that along a is made of +0.0110 from spin–orbit coupling in second variation and −0.0014 from the dipolar fields between the atoms (without a sample's shape). Half the change in each element's spin–orbit energy is Rb −0.0004, Co +0.0174, Au −0.0209, O +0.0014. That splits what two elements cause together equally between them, and would add up to the first part if second order were exact. Here the shares add up to −0.0024, which is far from it, so they are at best a rough guide to which element causes the anisotropy.", "Orbital moments are means over a site's atoms, projected on orthogonalised (Löwdin) atomic orbitals, in second variation, and positive where parallel to the atom's spin.", "The dipolar part is summed over the spin density of the run without spin–orbit coupling. It leaves out each atom's field on itself, taking an atom to be all the points that lie nearest to it. With touching spheres as the atoms, it would be −0.0017 meV per magnetic atom, in place of −0.0014.", "In its projected form, r²SCAN sees the spin density only along the direction that is being tested, so a tilt of the spins away from that direction has no exchange field.", "The finest k-mesh has 288 points, with a smearing of 0.05 eV. The directions are compared by their free energies at that smearing. The PAW data and the cutoff, of 594 eV, are the defaults of the DFT code."]}, "run_times": {"this_property": ["r²SCAN single point (16 atoms, 36 k-points, spin-polarised): 65 s on 4 vCPUs (Intel Xeon).", "NumPy and SciPy, dipolar sum over the spin density: 29 s on 4 vCPUs (Intel Xeon).", "r²SCAN single point with force-theorem magnetic anisotropy, continued from the converged state (16 atoms, 36 k-points, 288-point k-mesh for the non-self-consistent bands, spin-polarised): 11 min on 4 vCPUs (Intel Xeon).", "Together these used 50 vCPU-minutes."]}}